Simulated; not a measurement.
{"formula": "V4O5F7", "space_group": "P1", "property": "band gap", "method": {"name": "HSE06, without phonons or spin–orbit coupling", "program": "dft", "known_error": "In our tests on seven magnetic oxides of Ti or V, HSE06's gap was 0.9 to 2.2 eV wider than the measured one."}, "notes": ["Whether the gap is direct is judged in the zone of the magnetic cell, which is twice as large as the crystal's primitive cell and folds its bands.", "Excitations within a partly filled d shell can absorb light far below this gap.", "The remaining notes are on the crystal's structure and ground state.", "r²SCAN+U can choose the wrong magnetic order, or give one to a crystal that really has none.", "A U can give moments to a compound with one d electron that really has none, as it does the metal SrVO₃, and VO₂, whose ions really pair."], "caution": "The crystal's structure or ground state is in some doubt; see the notes after the results.", "structure": {"cell": {"a": 5.134, "b": 5.271, "c": 7.345, "alpha": 90.39, "beta": 90.31, "gamma": 90.04}, "sites": [["V", "1a", 0, 0, 0], ["V", "1a", 0.0198, 0.0082, 0.4866], ["V", "1a", 0.4593, 0.4995, 0.9986], ["V", "1a", 0.523, 0.4978, 0.5003], ["O", "1a", 0.0595, 0.9887, 0.2635], ["O", "1a", 0.1913, 0.2535, 0.5463], ["O", "1a", 0.2652, 0.7418, 0.9648], ["O", "1a", 0.1945, 0.2419, 0.9655], ["O", "1a", 0.7685, 0.6791, 0.4662], ["F", "1a", 0.2681, 0.76, 0.5583], ["F", "1a", 0.3872, 0.4812, 0.2571], ["F", "1a", 0.5816, 0.4459, 0.7557], ["F", "1a", 0.6893, 0.1711, 0.4623], ["F", "1a", 0.7704, 0.6907, 0.0471], ["F", "1a", 0.6879, 0.1916, 0.0488], ["F", "1a", 0.8903, 0.958, 0.7491]], "relaxed_in": "r²SCAN+U (U = 1 eV on V)", "starting_structure": "a calculated one from the Materials Project"}, "values": {"band_gap_eV": 2.9, "gap_type": "indirect", "least_direct_gap_eV": 2.97, "sizes_of_the_largest_moments_within_atomic_spheres_μB": {"V": 0.77, "O": 0.13}}, "ground_state": {"method": "r²SCAN+U", "program": "dft", "energy_above_hull_meV_per_atom": 13, "band_gap_eV": 1.35, "magnetic_order": "antiferromagnetic", "kind_of_order_is_decided_in_this_method": false}, "notes_on_the_results": {"notes": ["The remaining notes are on the crystal's structure and ground state.", "The crystal's relaxation moved far from the starting structure.", "Another structure of this formula, one from the Materials Project in space group P1 too but with its atoms arranged differently, lies 8 meV per atom below the crystal.", "The magnetic order is undecided, since the lowest states are too close to rank with confidence.", "The gap depends on the order: in r²SCAN+U and on the same k-points, another state, with a net moment of 1.0 μB per formula unit, has a gap that is 0.05 eV narrower."]}, "run_times": {"this_property": ["HSE06 single point with band energies (32 atoms, 16 k-points, bands at 6 k-points, spin-polarised): 94 s on 16 vCPUs (AMD EPYC)."]}}